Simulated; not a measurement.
{"property": "capture of carriers at a defect's level", "host": "4H-SiC", "formula": "SiC", "space_group": "P6_3mc", "defect": "O on a site of C next to a vacancy of C", "symbol": "O_C–v_C", "level": "(+1/0)", "lies_on": "the hexagonal site of C and the quasi-cubic site of C", "series": ["Capture at the levels of O_C–v_C in 4H-SiC", "Capture at the (+1/0) level of O_C in 4H-SiC, alone and with a neighbouring defect", "Capture at the (+1/0) level of v_C in 4H-SiC, alone and with a neighbouring defect"], "method": "Every value is calculated by DFT, and not measured, in our plane-wave PAW DFT code. Each is under its method's name: the screened hybrid HSE06; DD-r²SCAN, which is r²SCAN with a share of 1/ε∞ = 0.151 of unscreened exact exchange; the middle-range hybrid HISS; or plain r²SCAN, whose gap is too narrow. The cell has 160 sites, on r²SCAN's lattice, with a shifted 2×2×2 k-mesh and smooth cutoffs centred on 510 eV (HSE06 and HISS) and 540 eV (DD-r²SCAN and r²SCAN). Each charge's start came from a search of many sites, shapes and spins in r²SCAN and HSE06, on an earlier build. HSE06 relaxed those starts. To find two states that a downhill path joins, one charge's structure is then given the other charge and relaxed. Each method relaxed both states at those spins, and followed each along the line through the minima, with closed shells kept unpolarised. Lower electronic states were searched for at both minima's structures, and not at the other points. The points take a looser SCF tolerance than the default, which moved a test's energy by under 0.2 meV. Where the carrier leaves its orbital on the defect, the difference of the two curves is extended as a straight line. Levels have Kumagai and Oba's correction (Phys. Rev. B 89, 195205), and count from that method's own band edges. The ions beyond the cell are added, as a second vibration that a point charge displaces, to the relaxation energies, Huang–Rhys factors, light, barriers and cross-sections. Cross-sections follow Alkauskas, Yan and Van de Walle (Phys. Rev. B 90, 075202), on each method's anharmonic curves. All take HSE06's electron–phonon coupling with the bands within 26 meV of the edge, uncorrected for the cell's charge, and a point charge's Sommerfeld factor at HSE06's harmonic mean mass. That analysis is by our own code. There is no spin–orbit coupling, dispersion term, vibrational entropy or narrowing of the gap by vibrations.", "lab_check": {"result": "This kind missed most of the marks that were set before it was compared with measurements. Only its levels passed. The figures are HSE06's, mostly for Si, Ge and GaN, and no gate oxide or silicon nitride was checked.", "levels": "Passed in HSE06 and DD-r²SCAN, and missed in the other two. 55 of 57 were found, and missed by 0.13 eV on average (10% of the gap), and by up to 0.67. DD-r²SCAN's missed by 0.13, HISS's by 0.18 and r²SCAN's by 0.28. Differences within a host missed by 0.14 eV, which is 90% of their mean size, though those over 0.2 eV had the right sign in 93% of pairs. The only three in oxides (Ga₂O₃ and ZnO) were all about 0.4 eV too shallow (34 to 71% of their depth). HSE06's gaps of GaN and AlN are 8% too narrow, and the other hybrids' 5 to 16% too wide. Oxides' gaps may be further off.", "relaxation_energies": "Missed. 20 were too large by 0.17 eV on average (53% of the measured mean), as an offset and not a factor, and the other hybrids' were larger still. In GaN about 0.07 eV of that comes from how the measured ones are defined. Changes within a host were good to 28%, and those over 0.1 eV had the right sign in 96% of pairs. Ten phonon energies were 37% too low, largely as they leave out the ions beyond the cell.", "light": "Missed. All 16 energies were too low, by 0.45 eV on average (17%; DD-r²SCAN's missed by 12% and HISS's by 11%) and by up to 1.3 in ZnO, though changes over 0.2 eV within a host all had the right sign. Ten widths in GaN were within 11% on average, but their order was unreliable.", "cross_sections": "Missed badly. 30 of 44 got a value. The 16 that release under three times their relaxation energy were off by a median factor of 10, and by up to 10⁵. The other 14 were off by a median factor of about 6,000, and by up to 10¹⁰ or more, nearly all too low, as were all 7 at attractive centres.", "barriers": "Missed. The cross-sections' own had a value for only 11, which missed by 0.02 eV on average, or as much as their size. Of the 16 classical barriers on the curves, 8 were under 0.1 eV, and the rest were 0.12 to 2.3 eV. So a high barrier or a small cross-section here doesn't show that the real capture is slow."}, "known_error": "A random sample, of 69 levels of 25 defects, was repeated in HSE06 in a cell about twice as large, at one k-point. In gaps over 2 eV the levels moved by 0.3% of the gap on average, the relaxation energies by 1.5% of their mean and the barriers by 5% of theirs. In narrower gaps those were 1.3%, 7% and 27%, the last mostly in a few cases. Cross-sections typically moved under twofold, but at worst by over 10⁵ (in Ge). By the later, fuller set of those repeats, about one in nine distances between the minima, and one in seven Huang–Rhys factors, moved by 10% or more. Searching 26 crossings in all coordinates changed their barriers by about 20% of their mean, and lowered 5 by over 0.1 eV. In a small cell, VASP's HSE06 repeated 172 sums of the two relaxation energies to 0.3% of their mean in the wider gaps, and to 0.5% in the narrower. In one more it ended in another electronic state, and was 55% higher. A barrier that rests on an extended curve is rough. Searching 61 defects again, with three times the random moves, found a lower state at 7 of their 183 stable charges (4%).", "definitions": "Q is the mass-weighted distance along the straight line from the higher charge's minimum (x = 0) to the lower's (x = 1). A charge's relaxation energy is its energy at the other's structure above its own minimum. Its phonon energy is from the cell's curvature along Q about that minimum, and its Huang–Rhys factor counts the phonons in its relaxation. A barrier on the curves is the least classical energy at which the two states meet, with the carrier at its band's edge. Tunnelling or a crossing off the line can make a real activation energy far lower, and a repulsive centre's field adds to it. Marcus's is (released − λ)²/4λ, for the mean relaxation energy λ, where the two are within twofold. A capture is inverted if it releases more than the final charge's relaxation energy. Light's energies are vertical ones, between the level and that band's edge. They're given where they lie in the gap and both charges keep the carrier on the defect, and don't show that it glows. A width is at half height, for a Gaussian. It takes one vibration along the line for all those in the cell, and so is narrower than they would give wherever soft and stiff ones both take part. A cross-section is for direct capture by many phonons alone, into one final structure, and is the coefficient over √(3kT/m), with the density-of-states mass. It leaves out capture through excited or hydrogen-like states, other vibrations, Auger capture and light, so a real one can be far larger. The carrier is taken to be in its band, though many oxides trap holes by themselves. A host's atom between the sites, with an empty site beside it, has sometimes just swung aside by about 1 Å, with its bonds whole. A small v is a vacancy.", "band_gap_eV": {"HSE06": 3.14, "DD-r²SCAN": 3.5, "HISS": 3.68, "r²SCAN": 2.61}, "level_above_valence_band_eV": {"HSE06": 1.69, "DD-r²SCAN": 1.85, "HISS": 2.03, "r²SCAN": 1.32}, "distance_between_the_minima_u½Å": {"HSE06": 1.26, "DD-r²SCAN": 1.32, "HISS": 1.39, "r²SCAN": 1.25}, "longest_move_of_an_atom_Å": {"HSE06": 0.18, "DD-r²SCAN": 0.2, "HISS": 0.21, "r²SCAN": 0.19}, "part_of_each_relaxation_energy_from_ions_beyond_the_cell_eV": 0.09, "states": [{"charge": 1, "net_spin_μB": 1, "structure_in_HSE06": "One O lies 0.31 Å from a 4-fold site of C, with 3 Si at 1.84 to 1.85 Å. A 4-fold site of C is empty, 3.34 Å from the O. Of the host's other atoms, these have drawn together: Si–Si from 3.08 to 2.34 Å.", "relaxation_energy_eV": {"HSE06": 0.48, "DD-r²SCAN": 0.5, "HISS": 0.55, "r²SCAN": 0.45}, "phonon_energy_meV": {"HSE06": 45, "DD-r²SCAN": 44, "HISS": 44, "r²SCAN": 44}, "Huang_Rhys_factor": {"HSE06": 9.4, "DD-r²SCAN": 10.0, "HISS": 11.0, "r²SCAN": 9.0}}, {"charge": 0, "net_spin_μB": 0, "structure_in_HSE06": "One O lies 0.32 Å from a 4-fold site of C, with 3 Si at 1.84 to 1.85 Å. A 4-fold site of C is empty, 3.34 Å from the O. Of the host's other atoms, these have drawn together: Si–Si from 3.08 to 2.30 Å, Si–Si from 3.08 to 2.43 Å and Si–Si from 3.08 to 2.44 Å.", "relaxation_energy_eV": {"HSE06": 0.52, "DD-r²SCAN": 0.56, "HISS": 0.61, "r²SCAN": 0.51}, "phonon_energy_meV": {"HSE06": 51, "DD-r²SCAN": 51, "HISS": 51, "r²SCAN": 50}, "Huang_Rhys_factor": {"HSE06": 9.3, "DD-r²SCAN": 10.0, "HISS": 11.0, "r²SCAN": 9.1}}], "electron_capture": {"reaction": "O_C–v_C(+1) + e⁻ → O_C–v_C(0)", "centre": "attractive", "energy_released_eV": {"HSE06": 1.45, "DD-r²SCAN": 1.65, "HISS": 1.65, "r²SCAN": 1.29}, "barrier_rests_on_an_extended_curve_in": "r²SCAN", "Marcus's_barrier_eV": {"HSE06": 0.45, "DD-r²SCAN": 0.59, "HISS": 0.5, "r²SCAN": 0.34}, "emitted_light_eV": {"HSE06": 0.92, "DD-r²SCAN": 1.09, "HISS": 1.05, "r²SCAN": 0.78}, "its_width_at_0_K_eV": {"HSE06": 0.41, "DD-r²SCAN": 0.42, "HISS": 0.43, "r²SCAN": 0.4}, "absorbed_light_that_frees_the_carrier_eV": {"HSE06": 1.92, "DD-r²SCAN": 2.16, "HISS": 2.21, "r²SCAN": 1.74}, "doubts_on_the_cross_section": "An attractive centre often captures much faster through its hydrogen-like states.", "direct_multiphonon_cross_section_at_300_K_cm²": {"HSE06": 8.3e-19, "DD-r²SCAN": 8.9e-20, "HISS": 2.5e-19, "r²SCAN": 5.6e-18}, "its_range_among_the_hybrids_in_decades": 1.0, "in_HSE06": {"coupling_eV_per_u½Å": 0.0076, "coupling_taken_at": "O_C–v_C(0)", "Sommerfeld_factor_at_300_K": 9.5, "coefficient_at_300_K_cm³_per_s": 1.6e-11, "cross_section_cm²": {"150 K": 6.9e-19, "450 K": 1.5e-18}, "its_activation_energy_near_300_K_eV": 0.03}}, "hole_capture": {"reaction": "O_C–v_C(0) + h⁺ → O_C–v_C(+1)", "centre": "neutral", "energy_released_eV": {"HSE06": 1.69, "DD-r²SCAN": 1.85, "HISS": 2.03, "r²SCAN": 1.32}, "barrier_rests_on_an_extended_curve_in": "HSE06, DD-r²SCAN, HISS and r²SCAN", "Marcus's_barrier_eV": {"HSE06": 0.71, "DD-r²SCAN": 0.82, "HISS": 0.9, "r²SCAN": 0.37}, "emitted_light_eV": {"HSE06": 1.22, "DD-r²SCAN": 1.35, "HISS": 1.47, "r²SCAN": 0.87}, "its_width_at_0_K_eV": {"HSE06": 0.38, "DD-r²SCAN": 0.39, "HISS": 0.4, "r²SCAN": 0.37}, "absorbed_light_that_frees_the_carrier_eV": {"HSE06": 2.22, "DD-r²SCAN": 2.41, "HISS": 2.63, "r²SCAN": 1.83}, "doubts_on_the_cross_section": "In HSE06 the capture releases over three times its relaxation energy, where one vibration gives far too little, and other routes usually take over.", "direct_multiphonon_cross_section_at_300_K_cm²": {"HSE06": 2e-20, "DD-r²SCAN": 1.6e-21, "HISS": 2.4e-22, "r²SCAN": 5.1e-18}, "its_range_among_the_hybrids_in_decades": 1.9, "in_HSE06": {"coupling_eV_per_u½Å": 0.059, "coupling_taken_at": "O_C–v_C(+1)", "Sommerfeld_factor_at_300_K": 1.0, "coefficient_at_300_K_cm³_per_s": 1.9e-13, "cross_section_cm²": {"150 K": 1.5e-20, "450 K": 4.3e-20}, "its_activation_energy_near_300_K_eV": 0.03}}, "agreement_between_methods": {"the_level_lies": {"in the gap's upper half": "HSE06, DD-r²SCAN, HISS and r²SCAN"}, "the_lower_barrier_on_the_curves_is": {"the electron's": "HSE06, DD-r²SCAN, HISS and r²SCAN"}, "the_electron's_capture_is": {"inverted": "HSE06, DD-r²SCAN, HISS and r²SCAN"}, "the_hole's_capture_is": {"inverted": "HSE06, DD-r²SCAN, HISS and r²SCAN"}, "range_of_λ_among_the_hybrids_as_percent_of_its_mean": 15}, "atoms_in_HSE06": {"orbital_that_takes_the_carrier": "By Löwdin's projections at x = 0.5 and one k-point, which can make like atoms differ, it has 24% on Si6 (mostly p), 20% on Si5 (mostly p), 8% on Si1 (mostly p), 8% on C2 (mostly p) and 7% on C1 (mostly p), and 8% on the half of the atoms that is furthest from the defect.", "bonds_and_near_distances_that_change_most_Å_from_+1_to_0": ["Si1–Si6 2.667 → 2.441", "Si1–Si5 2.599 → 2.426", "Si1–C2 2.018 → 2.156", "Si1–C1 2.022 → 2.134", "Si7–Si6 3.273 → 3.192", "Si7–Si5 3.259 → 3.189", "C3–Si6 1.909 → 1.953", "Si7–Si1 2.340 → 2.301"], "shortest_distances_between_a_vacancy's_neighbours_Å": ["Si–Si 2.34 → 2.30 (3.08 in the perfect crystal)", "Si–Si 2.60 → 2.43 (3.08 in the perfect crystal)", "Si–Si 2.67 → 2.44 (3.08 in the perfect crystal)", "Si–Si 3.18 → 3.18 (3.08 in the perfect crystal)", "Si–Si 3.26 → 3.19 (3.08 in the perfect crystal)", "Si–Si 3.27 → 3.19 (3.08 in the perfect crystal)"], "columns": "atom | place at x = 0, in Å from the defect's middle | move to x = 1, in Å | moments at x = 0 and 1, in μB", "nearest_atoms": ["O1 | 0.77 -0.44 1.42 | 0.00 0.00 0.00 | 0.00 0.00", "Si1 | 0.26 -0.18 -1.33 | -0.14 0.11 0.05 | 0.12 0.00", "Si2 | -0.80 0.46 1.80 | -0.01 0.01 -0.01 | 0.01 0.00", "Si3 | 2.33 0.47 1.79 | -0.01 0.00 -0.01 | 0.00 0.00", "Si4 | 0.76 -2.25 1.78 | 0.00 0.00 -0.01 | 0.00 0.00", "Si5 | -2.24 -0.54 -0.73 | 0.05 -0.03 -0.04 | 0.17 0.00", "Si6 | -0.68 2.24 -0.74 | 0.06 -0.05 -0.03 | 0.22 0.00", "Si7 | -0.64 0.37 -3.42 | -0.03 0.02 0.02 | 0.03 0.00", "C1 | 2.17 0.48 -1.45 | 0.01 0.01 0.00 | 0.04 0.00", "C2 | 0.69 -2.15 -1.46 | 0.00 0.00 0.01 | 0.05 0.00", "C3 | -2.26 3.08 -1.41 | 0.02 -0.01 0.00 | 0.02 0.00"]}, "curves_in_HSE06": {"columns": "x | Q in u½Å | the cell's energy in eV above its own minimum, of O_C–v_C(+1) | of O_C–v_C(0). Brackets mark a point that the curve leaves out, as one charge's electrons are changing their state there or before it, and a dash one that wasn't obtained.", "points": ["-2.88 | -3.61 | 2.696 | –", "-1.28 | -1.61 | 0.585 | 1.910", "-0.60 | -0.76 | 0.135 | 1.037", "0.00 | 0.00 | 0.000 | 0.435", "0.25 | 0.31 | 0.024 | 0.253", "0.50 | 0.63 | 0.095 | 0.116", "0.75 | 0.94 | 0.216 | 0.030", "1.00 | 1.26 | 0.387 | 0.000", "1.55 | 1.94 | 0.936 | 0.157", "2.05 | 2.58 | 1.673 | 0.624", "2.54 | 3.19 | (2.635) | 1.423", "3.03 | 3.81 | (3.927) | 2.623"]}, "host_crystal": {"primitive_cell_Å": ["3.0779 0.0000 0.0000", "-1.5390 2.6655 0.0000", "0.0000 0.0000 10.0772"], "supercell_matrix": [[0, 4, 0], [2, -1, -1], [-5, -2, 0]], "nearest_image_Å": 12.3, "means_over_directions_in_r²SCAN": {"optical_permittivity": 6.64, "static_permittivity": 10.0, "mean_longitudinal_optical_phonon_meV": 121}, "masses_of_one_band_and_valley_in_HSE06": {"electron": {"density_of_states": 0.35, "harmonic_mean": 0.34}, "hole": {"density_of_states": 1.6, "harmonic_mean": 0.68}}}, "run_times": ["HSE06 relaxation and search for lower electronic states in our DFT code, 3 runs (159 atoms): 24 to 32 s each on one H100.", "HSE06 in our DFT code: both charges' relaxations, the points of both curves, and the searches for lower electronic states (159 atoms): 224 s on one H100.", "HSE06 relaxation of the perfect supercell, and band edges in the primitive cell, in our DFT code (160 atoms): 17 s on one H200.", "HSE06 electron–phonon couplings with the band edges in our DFT code (159 atoms): 139 s on one H100.", "DD-r²SCAN in our DFT code: both charges' relaxations, the points of both curves, and the searches for lower electronic states (159 atoms): 380 s on one H100.", "DD-r²SCAN relaxation of the perfect supercell, and band edges in the primitive cell, in our DFT code (160 atoms): 22 s on one H200.", "HISS in our DFT code: both charges' relaxations, the points of both curves, and the searches for lower electronic states (159 atoms): 265 s on one H100.", "HISS relaxation of the perfect supercell, and band edges in the primitive cell, in our DFT code (160 atoms): 24 s on one H200.", "r²SCAN in our DFT code: both charges' relaxations, the points of both curves, and the searches for lower electronic states (159 atoms): 1,443 s on 32 vCPUs (AMD EPYC 9755).", "r²SCAN relaxation of the perfect supercell, and band edges in the primitive cell, in our DFT code (160 atoms): 27 s on 32 vCPUs (AMD EPYC)."]}